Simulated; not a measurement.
{"material": "amorphous Tb₀.₈Mg₀.₂O₁.₄ on GaN", "family": "amorphous insulators on GaN and silicon carbide", "design": {"channel": "GaN", "host": "Tb", "guest": "Mg", "share": 0.2, "nitrogen": 0}, "what": "one periodic stack of amorphous Tb₀.₈Mg₀.₂O₁.₄ and GaN(0001), with two interfaces", "formula": "Ga120Mg9Tb36H18N120O72", "method": "Quenched from the melt with the learned potential PET-MAD, and partly relaxed in r²SCAN (our DFT code) with the channel's inner planes held. The barriers use this stack's line-up, HSE06 edges for the channel, and dielectric-dependent PBE0 edges for the vibrating glass. The channel is two mirrored halves, whose backs are capped with hydrogen and face each other across a gap.", "check_against_measurements": {"summary": "Barriers for holes were compared with 18 photoemission values from three groups, mostly of simple oxides on GaN. A change of insulator within one group's values was 0.63 eV off, against 1.03 eV for predicting no change, but among the metal oxides alone it was hardly better than predicting no change. Barriers for electrons failed the same check (1.6 eV off, no better than no change), and oxynitrides, the interface's own dipole and the other properties are unchecked.", "properties": {"barrier for holes": {"bar": "missed, with an error in a change of 0.63 eV, where 0.5 was allowed and predicting no change gives 1.03", "least_change_taken_as_resolved": "0.65 eV"}}, "failed": {"barrier for electrons": "an error in a change of 1.63 eV, against a bar of 0.50 and 1.60 for predicting no change"}}, "known_limit": "Against 12 measured cases on GaN and SiC, ten of this method's conduction edges were within about 0.8 eV, as often high as low. MgO's was about 3 eV too low, and that of an oxide of Al and Ti 1.5 eV too high. So a change in the barrier for electrons between insulators was no better than predicting none. Where our DFT code holds a lanthanide's 4f shell in the core, it uses pslibrary's PAW files with an added f projector. That projector was set by agreement with VASP, so a repeat in VASP isn't wholly independent.", "caveats": ["The learned potential treated Tb as Y. DFT has Tb with its 4f shell in the core, so the edges leave out any 4f levels.", "By our own rule, a cell is partly crystallised if its cations' strongest Bragg peak is over half a perfect crystal's. Glassy ones have 0.15 to 0.4 of it, and some lie between.", "The hybrid's gaps of these glasses can miss those of real films by about 2 eV either way. Silica's is 9.9 eV against a measured 8.9 (Afanas'ev and Stesmans, 2000), and MgO's barriers on GaN are 2.3 eV for holes and 0.1 for electrons, against a measured 1.2 and 2.8 (Supardan and colleagues, 2019)."], "quench_ps": 13.8, "partly_crystallised": false, "strongest_bragg_peak_of_the_cations": 0.313, "barriers_ev": {"electrons": 1.467, "holes": 0.831}, "r2scan_gap_at_one_k_point_ev": 2.41, "largest_force_left_ev_angstrom": 0.085, "structure_from_learned_potential": {"lattice_angstrom": [[9.567, 5.524, 0.0], [-9.567, 5.524, 0.0], [0.0, 0.0, 46.836]], "sites_fractional": [["Ga", 0.9975, 0.5021, 0.6001], ["Ga", 0.1666, 0.8308, 0.5989], ["Ga", 0.0145, 0.0079, 0.5993], ["Ga", 0.1644, 0.3382, 0.6001], ["Ga", 0.3306, 0.6649, 0.6009], ["Ga", 0.336, 0.1639, 0.599], ["Ga", 0.4962, 0.4949, 0.5984], ["Ga", 0.6662, 0.8336, 0.5996], ["Ga", 0.5028, 0.0002, 0.5997], ["Ga", 0.6691, 0.3388, 0.6009], ["Ga", 0.8366, 0.674, 0.5965], ["Ga", 0.8351, 0.1677, 0.5913], ["N", 0.1657, 0.6629, 0.5854], ["N", 0.3367, 0.999, 0.5851], ["N", 0.1744, 0.1767, 0.5853], ["N", 0.3315, 0.5015, 0.5855], ["N", 0.4991, 0.8321, 0.586], ["N", 0.5021, 0.3313, 0.5853], ["N", 0.6632, 0.6662, 0.5853], ["N", 0.8383, 0.0005, 0.5861], ["N", 0.668, 0.1697, 0.5859], ["N", 0.8327, 0.5021, 0.5852], ["N", 0.0056, 0.8396, 0.584], ["N", 0.9994, 0.3363, 0.5849], ["Ga", 0.167, 0.6663, 0.544], ["Ga", 0.3334, 0.9997, 0.5438], ["Ga", 0.1682, 0.1685, 0.5438], ["Ga", 0.3331, 0.5007, 0.5439], ["Ga", 0.499, 0.8325, 0.5442], ["Ga", 0.5002, 0.3329, 0.5438], ["Ga", 0.6656, 0.6662, 0.5436], ["Ga", 0.834, 0.9978, 0.5431], ["Ga", 0.6645, 0.1672, 0.5432], ["Ga", 0.8332, 0.4997, 0.5438], ["Ga", 0.0015, 0.8343, 0.5431], ["Ga", 0.0024, 0.3361, 0.5428], ["N", 0.0, 0.5, 0.5299], ["N", 0.1667, 0.8333, 0.5299], ["N", 0.0, 0.0, 0.5299], ["N", 0.1667, 0.3333, 0.5299], ["N", 0.3333, 0.6667, 0.5299], ["N", 0.3333, 0.1667, 0.5299], ["N", 0.5, 0.5, 0.5299], ["N", 0.6667, 0.8333, 0.5299], ["N", 0.5, 0.0, 0.5299], ["N", 0.6667, 0.3333, 0.5299], ["N", 0.8333, 0.6667, 0.5299], ["N", 0.8333, 0.1667, 0.5299], ["Ga", 0.0, 0.5, 0.4882], ["Ga", 0.1667, 0.8333, 0.4882], ["Ga", 0.0, 0.0, 0.4882], ["Ga", 0.1667, 0.3333, 0.4882], ["Ga", 0.3333, 0.6667, 0.4882], ["Ga", 0.3333, 0.1667, 0.4882], ["Ga", 0.5, 0.5, 0.4882], ["Ga", 0.6667, 0.8333, 0.4882], ["Ga", 0.5, 0.0, 0.4882], ["Ga", 0.6667, 0.3333, 0.4882], ["Ga", 0.8333, 0.6667, 0.4882], ["Ga", 0.8333, 0.1667, 0.4882], ["N", 0.1667, 0.6667, 0.4745], ["N", 0.3333, 1.0, 0.4745], ["N", 0.1667, 0.1667, 0.4745], ["N", 0.3333, 0.5, 0.4745], ["N", 0.5, 0.8333, 0.4745], ["N", 0.5, 0.3333, 0.4745], ["N", 0.6667, 0.6667, 0.4745], ["N", 0.8333, 1.0, 0.4745], ["N", 0.6667, 0.1667, 0.4745], ["N", 0.8333, 0.5, 0.4745], ["N", 0.0, 0.8333, 0.4745], ["N", 1.0, 0.3333, 0.4745], ["Ga", 0.1667, 0.6667, 0.4327], ["Ga", 0.3333, 1.0, 0.4327], ["Ga", 0.1667, 0.1667, 0.4327], ["Ga", 0.3333, 0.5, 0.4327], ["Ga", 0.5, 0.8333, 0.4327], ["Ga", 0.5, 0.3333, 0.4327], ["Ga", 0.6667, 0.6667, 0.4327], ["Ga", 0.8333, 1.0, 0.4327], ["Ga", 0.6667, 0.1667, 0.4327], ["Ga", 0.8333, 0.5, 0.4327], ["Ga", 0.0, 0.8333, 0.4327], ["Ga", 1.0, 0.3333, 0.4327], ["N", 0.0, 0.5, 0.419], ["N", 0.1667, 0.8333, 0.419], ["N", 0.0, 0.0, 0.419], ["N", 0.1667, 0.3333, 0.419], ["N", 0.3333, 0.6667, 0.419], ["N", 0.3333, 0.1667, 0.419], ["N", 0.5, 0.5, 0.419], ["N", 0.6667, 0.8333, 0.419], ["N", 0.5, 0.0, 0.419], ["N", 0.6667, 0.3333, 0.419], ["N", 0.8333, 0.6667, 0.419], ["N", 0.8333, 0.1667, 0.419], ["Ga", 0.0, 0.5, 0.3773], ["Ga", 0.1667, 0.8333, 0.3773], ["Ga", 0.0, 0.0, 0.3773], ["Ga", 0.1667, 0.3333, 0.3773], ["Ga", 0.3333, 0.6667, 0.3773], ["Ga", 0.3333, 0.1667, 0.3773], ["Ga", 0.5, 0.5, 0.3773], ["Ga", 0.6667, 0.8333, 0.3773], ["Ga", 0.5, 0.0, 0.3773], ["Ga", 0.6667, 0.3333, 0.3773], ["Ga", 0.8333, 0.6667, 0.3773], ["Ga", 0.8333, 0.1667, 0.3773], ["N", 0.1667, 0.6667, 0.3636], ["N", 0.3333, 1.0, 0.3636], ["N", 0.1667, 0.1667, 0.3636], ["N", 0.3333, 0.5, 0.3636], ["N", 0.5, 0.8333, 0.3636], ["N", 0.5, 0.3333, 0.3636], ["N", 0.6667, 0.6667, 0.3636], ["N", 0.8333, 1.0, 0.3636], ["N", 0.6667, 0.1667, 0.3636], ["N", 0.8333, 0.5, 0.3636], ["N", 0.0, 0.8333, 0.3636], ["N", 1.0, 0.3333, 0.3636], ["H", 0.3333, 1.0, 0.3418], ["H", 0.1667, 0.1667, 0.3418], ["H", 0.3333, 0.5, 0.3418], ["H", 0.5, 0.8333, 0.3418], ["H", 0.6667, 0.6667, 0.3418], ["H", 0.6667, 0.1667, 0.3418], ["H", 0.8333, 0.5, 0.3418], ["H", 0.0, 0.8333, 0.3418], ["H", 1.0, 0.3333, 0.3418], ["Ga", 0.9938, 0.4998, 0.9991], ["Ga", 0.177, 0.8325, 0.9986], ["Ga", 0.0104, 0.0035, 0.0012], ["Ga", 0.1615, 0.3407, 0.0002], ["Ga", 0.3357, 0.663, 0.0001], ["Ga", 0.3323, 0.1681, 0.9985], ["Ga", 0.5007, 0.4939, 0.997], ["Ga", 0.6712, 0.8297, 0.0001], ["Ga", 0.4998, 0.0075, 0.0134], ["Ga", 0.6678, 0.3344, 0.0014], ["Ga", 0.8405, 0.6735, 0.9972], ["Ga", 0.8229, 0.154, 0.9988], ["N", 0.1673, 0.6617, 0.0131], ["N", 0.3302, 0.0033, 0.0154], ["N", 0.1709, 0.1761, 0.0137], ["N", 0.3373, 0.4995, 0.0135], ["N", 0.503, 0.8377, 0.0133], ["N", 0.4986, 0.3306, 0.0136], ["N", 0.6669, 0.6622, 0.0125], ["N", 0.8364, 0.9962, 0.0136], ["N", 0.6704, 0.1697, 0.0165], ["N", 0.8325, 0.5054, 0.0135], ["N", 0.0103, 0.8347, 0.0132], ["N", 0.9878, 0.3285, 0.013], ["Ga", 0.1662, 0.6657, 0.0549], ["Ga", 0.3282, 0.0004, 0.0571], ["Ga", 0.1676, 0.1686, 0.0552], ["Ga", 0.3344, 0.499, 0.055], ["Ga", 0.5005, 0.83, 0.0566], ["Ga", 0.4992, 0.3332, 0.055], ["Ga", 0.6668, 0.6645, 0.0545], ["Ga", 0.8341, 1.0, 0.0553], ["Ga", 0.6715, 0.1711, 0.0577], ["Ga", 0.8341, 0.502, 0.055], ["Ga", 0.0006, 0.8326, 0.0549], ["Ga", 0.9984, 0.333, 0.0549], ["N", 0.0, 0.5, 0.0691], ["N", 0.1667, 0.8333, 0.0691], ["N", 0.0, 0.0, 0.0691], ["N", 0.1667, 0.3333, 0.0691], ["N", 0.3333, 0.6667, 0.0691], ["N", 0.3333, 0.1667, 0.0691], ["N", 0.5, 0.5, 0.0691], ["N", 0.6667, 0.8333, 0.0691], ["N", 0.5, 0.0, 0.0691], ["N", 0.6667, 0.3333, 0.0691], ["N", 0.8333, 0.6667, 0.0691], ["N", 0.8333, 0.1667, 0.0691], ["Ga", 0.0, 0.5, 0.1109], ["Ga", 0.1667, 0.8333, 0.1109], ["Ga", 0.0, 0.0, 0.1109], ["Ga", 0.1667, 0.3333, 0.1109], ["Ga", 0.3333, 0.6667, 0.1109], ["Ga", 0.3333, 0.1667, 0.1109], ["Ga", 0.5, 0.5, 0.1109], ["Ga", 0.6667, 0.8333, 0.1109], ["Ga", 0.5, 0.0, 0.1109], ["Ga", 0.6667, 0.3333, 0.1109], ["Ga", 0.8333, 0.6667, 0.1109], ["Ga", 0.8333, 0.1667, 0.1109], ["N", 0.1667, 0.6667, 0.1246], ["N", 0.3333, 1.0, 0.1246], ["N", 0.1667, 0.1667, 0.1246], ["N", 0.3333, 0.5, 0.1246], ["N", 0.5, 0.8333, 0.1246], ["N", 0.5, 0.3333, 0.1246], ["N", 0.6667, 0.6667, 0.1246], ["N", 0.8333, 1.0, 0.1246], ["N", 0.6667, 0.1667, 0.1246], ["N", 0.8333, 0.5, 0.1246], ["N", 0.0, 0.8333, 0.1246], ["N", 1.0, 0.3333, 0.1246], ["Ga", 0.1667, 0.6667, 0.1664], ["Ga", 0.3333, 1.0, 0.1664], ["Ga", 0.1667, 0.1667, 0.1664], ["Ga", 0.3333, 0.5, 0.1664], ["Ga", 0.5, 0.8333, 0.1664], ["Ga", 0.5, 0.3333, 0.1664], ["Ga", 0.6667, 0.6667, 0.1664], ["Ga", 0.8333, 1.0, 0.1664], ["Ga", 0.6667, 0.1667, 0.1664], ["Ga", 0.8333, 0.5, 0.1664], ["Ga", 0.0, 0.8333, 0.1664], ["Ga", 1.0, 0.3333, 0.1664], ["N", 0.0, 0.5, 0.18], ["N", 0.1667, 0.8333, 0.18], ["N", 0.0, 0.0, 0.18], ["N", 0.1667, 0.3333, 0.18], ["N", 0.3333, 0.6667, 0.18], ["N", 0.3333, 0.1667, 0.18], ["N", 0.5, 0.5, 0.18], ["N", 0.6667, 0.8333, 0.18], ["N", 0.5, 0.0, 0.18], ["N", 0.6667, 0.3333, 0.18], ["N", 0.8333, 0.6667, 0.18], ["N", 0.8333, 0.1667, 0.18], ["Ga", 0.0, 0.5, 0.2218], ["Ga", 0.1667, 0.8333, 0.2218], ["Ga", 0.0, 0.0, 0.2218], ["Ga", 0.1667, 0.3333, 0.2218], ["Ga", 0.3333, 0.6667, 0.2218], ["Ga", 0.3333, 0.1667, 0.2218], ["Ga", 0.5, 0.5, 0.2218], ["Ga", 0.6667, 0.8333, 0.2218], ["Ga", 0.5, 0.0, 0.2218], ["Ga", 0.6667, 0.3333, 0.2218], ["Ga", 0.8333, 0.6667, 0.2218], ["Ga", 0.8333, 0.1667, 0.2218], ["N", 0.1667, 0.6667, 0.2355], ["N", 0.3333, 1.0, 0.2355], ["N", 0.1667, 0.1667, 0.2355], ["N", 0.3333, 0.5, 0.2355], ["N", 0.5, 0.8333, 0.2355], ["N", 0.5, 0.3333, 0.2355], ["N", 0.6667, 0.6667, 0.2355], ["N", 0.8333, 1.0, 0.2355], ["N", 0.6667, 0.1667, 0.2355], ["N", 0.8333, 0.5, 0.2355], ["N", 0.0, 0.8333, 0.2355], ["N", 1.0, 0.3333, 0.2355], ["H", 0.3333, 1.0, 0.2573], ["H", 0.1667, 0.1667, 0.2573], ["H", 0.3333, 0.5, 0.2573], ["H", 0.5, 0.8333, 0.2573], ["H", 0.6667, 0.6667, 0.2573], ["H", 0.6667, 0.1667, 0.2573], ["H", 0.8333, 0.5, 0.2573], ["H", 0.0, 0.8333, 0.2573], ["H", 1.0, 0.3333, 0.2573], ["O", 0.4643, 0.4674, 0.637], ["O", 0.2277, 0.603, 0.8498], ["Tb", 0.3117, 0.1509, 0.7687], ["O", 0.4846, 0.0632, 0.923], ["Tb", 0.3527, 0.4086, 0.8726], ["O", 0.1434, 0.3496, 0.6393], ["O", 0.0349, 0.3775, 0.7119], ["Mg", 0.1588, 0.4213, 0.7444], ["O", 0.851, 0.6991, 0.6348], ["O", 0.8237, 0.8362, 0.765], ["Tb", 0.8416, 0.3088, 0.9374], ["O", 0.4508, 0.1731, 0.8083], ["O", 0.9466, 0.8609, 0.8436], ["O", 0.3296, 0.6657, 0.6416], ["Tb", 0.594, 0.011, 0.8864], ["O", 0.3257, 0.479, 0.6903], ["O", 0.1097, 0.4549, 0.7822], ["Tb", 0.084, 0.7919, 0.7227], ["O", 0.499, 0.6535, 0.8649], ["Mg", 0.5096, 0.0723, 0.8324], ["Tb", 0.4596, 0.9317, 0.7199], ["O", 0.052, 0.8967, 0.9003], ["O", 0.5794, 0.4434, 0.8615], ["Tb", 0.2447, 0.9533, 0.9256], ["Tb", 0.4072, 0.6382, 0.8228], ["O", 0.1513, 0.9314, 0.7616], ["Tb", 0.9693, 0.5266, 0.7993], ["O", 0.8662, 0.7174, 0.959], ["O", 0.8788, 0.6115, 0.8712], ["Tb", 0.1327, 0.4995, 0.6698], ["O", 0.9756, 0.1081, 0.9137], ["O", 0.2566, 0.8479, 0.9628], ["O", 0.6628, 0.0958, 0.8057], ["O", 0.2445, 0.3109, 0.7546], ["Tb", 0.8771, 0.8764, 0.6621], ["O", 0.9777, 0.5115, 0.9594], ["O", 0.78, 0.0066, 0.8666], ["Tb", 0.5129, 0.6483, 0.664], ["O", 0.7315, 0.7068, 0.9082], ["O", 0.0975, 0.7532, 0.8116], ["Tb", 0.2908, 0.3003, 0.6601], ["O", 0.6476, 0.1247, 0.6934], ["O", 0.5222, 0.0032, 0.6391], ["O", 0.003, 0.4277, 0.9058], ["Tb", 0.5175, 0.2906, 0.9324], ["O", 0.7083, 0.6777, 0.6865], ["Mg", 0.0714, 0.4398, 0.8671], ["O", 0.0531, 0.0278, 0.6375], ["O", 0.5295, 0.3624, 0.7624], ["Tb", 0.8326, 0.5416, 0.6615], ["O", 0.9211, 0.4081, 0.84], ["Tb", 0.5099, 0.9149, 0.9532], ["Tb", 0.5309, 0.394, 0.8169], ["Tb", 0.0022, 0.9125, 0.7971], ["O", 0.1425, 0.3706, 0.9619], ["O", 0.9104, 0.0801, 0.8048], ["O", 0.3233, 0.1545, 0.959], ["Tb", 0.1757, 0.5707, 0.9346], ["O", 0.8156, 0.3105, 0.7489], ["O", 0.3374, 0.1478, 0.6387], ["Mg", 0.3535, 0.7216, 0.8807], ["O", 0.5007, 0.4676, 0.9574], ["O", 0.6685, 0.307, 0.9637], ["O", 0.7412, 0.446, 0.8005], ["Tb", 0.1696, 0.2219, 0.9375], ["O", 0.4588, 0.8065, 0.7934], ["O", 0.3354, 0.9565, 0.6861], ["O", 0.1796, 0.8237, 0.637], ["O", 0.7589, 0.1053, 0.9612], ["Tb", 0.7182, 0.6856, 0.8595], ["O", 0.9896, 0.5902, 0.6948], ["Tb", 0.5209, 0.64, 0.9299], ["O", 0.658, 0.1967, 0.8604], ["Tb", 0.8609, 0.9044, 0.9364], ["O", 0.258, 0.7569, 0.738], ["O", 0.6344, 0.6447, 0.8113], ["O", 0.1933, 0.7435, 0.903], ["Tb", 0.0839, 0.7688, 0.8606], ["O", 0.9288, 0.6205, 0.7549], ["Mg", 0.9381, 0.4806, 0.7295], ["O", 0.4265, 0.2805, 0.6937], ["Mg", 0.6546, 0.9789, 0.6661], ["O", 0.343, 0.4135, 0.8236], ["Mg", 0.3465, 0.844, 0.6541], ["O", 0.6582, 0.8233, 0.9605], ["O", 0.6722, 0.3457, 0.6405], ["Tb", 0.6923, 0.9253, 0.787], ["O", 0.4395, 0.0463, 0.7569], ["Tb", 0.9972, 0.0483, 0.8712], ["O", 0.821, 0.0037, 0.6898], ["O", 0.0836, 0.2678, 0.8537], ["Mg", 0.7512, 0.4024, 0.8676], ["Tb", 0.1319, 0.2801, 0.8048], ["O", 0.6737, 0.8453, 0.6389], ["O", 0.3201, 0.2408, 0.9029], ["Tb", 0.7207, 0.6011, 0.7698], ["Tb", 0.7074, 0.8181, 0.7214], ["O", 0.5715, 0.6255, 0.7429], ["Tb", 0.2866, 0.8401, 0.7801], ["O", 0.4229, 0.9091, 0.858], ["O", 0.5034, 0.8229, 0.9131], ["Tb", 0.8309, 0.1816, 0.8369], ["O", 0.3095, 0.5133, 0.9078], ["O", 0.98, 0.4927, 0.639], ["O", 0.7303, 0.3969, 0.9111], ["O", 0.529, 0.817, 0.6923], ["Tb", 0.4328, 0.4234, 0.7262], ["Tb", 0.8302, 0.1699, 0.7176], ["Tb", 0.8787, 0.619, 0.9194], ["O", 0.177, 0.1139, 0.8045], ["O", 0.0421, 0.9025, 0.6909], ["O", 0.6777, 0.9839, 0.7439], ["Tb", 0.633, 0.2282, 0.7743], ["Mg", 0.1825, 0.969, 0.6598], ["O", 0.3743, 0.678, 0.9616], ["Tb", 0.5128, 0.1757, 0.6676], ["O", 0.039, 0.0251, 0.9627]]}, "structure_after_r2scan": {"lattice_angstrom": [[9.567, 5.524, 0.0], [-9.567, 5.524, 0.0], [0.0, 0.0, 46.836]], "sites_fractional": [["Ga", 0.9949, 0.5006, 0.6005], ["Ga", 0.1639, 0.829, 0.5986], ["Ga", 0.0137, 0.0074, 0.5993], ["Ga", 0.1618, 0.3371, 0.6001], ["Ga", 0.3283, 0.6631, 0.6009], ["Ga", 0.3343, 0.1617, 0.5993], ["Ga", 0.4922, 0.4907, 0.5987], ["Ga", 0.6626, 0.8301, 0.5992], ["Ga", 0.4995, 0.9977, 0.5996], ["Ga", 0.6674, 0.3373, 0.6013], ["Ga", 0.8344, 0.6713, 0.5963], ["Ga", 0.8333, 0.1665, 0.592], ["N", 0.1636, 0.6613, 0.5854], ["N", 0.3342, 0.9973, 0.585], ["N", 0.1735, 0.176, 0.5854], ["N", 0.3295, 0.5001, 0.5855], ["N", 0.4967, 0.8304, 0.5857], ["N", 0.5002, 0.3288, 0.5854], ["N", 0.6602, 0.6627, 0.5854], ["N", 0.8363, 0.9988, 0.5863], ["N", 0.6659, 0.1679, 0.5861], ["N", 0.8307, 0.5001, 0.5851], ["N", 0.0032, 0.8384, 0.584], ["N", 0.9972, 0.3353, 0.5848], ["Ga", 0.1667, 0.666, 0.5441], ["Ga", 0.3332, 0.9996, 0.5438], ["Ga", 0.1685, 0.1687, 0.544], ["Ga", 0.3328, 0.5007, 0.5441], ["Ga", 0.4985, 0.8322, 0.5442], ["Ga", 0.5, 0.3326, 0.544], ["Ga", 0.6651, 0.6655, 0.5438], ["Ga", 0.834, 0.9978, 0.5434], ["Ga", 0.6643, 0.1671, 0.5435], ["Ga", 0.833, 0.4994, 0.5439], ["Ga", 0.0013, 0.8343, 0.5432], ["Ga", 0.002, 0.336, 0.543], ["N", 0.0, 0.5, 0.5299], ["N", 0.1667, 0.8333, 0.5299], ["N", 0.0, 0.0, 0.5299], ["N", 0.1667, 0.3333, 0.5299], ["N", 0.3333, 0.6667, 0.5299], ["N", 0.3333, 0.1667, 0.5299], ["N", 0.5, 0.5, 0.5299], ["N", 0.6667, 0.8333, 0.5299], ["N", 0.5, 0.0, 0.5299], ["N", 0.6667, 0.3333, 0.5299], ["N", 0.8333, 0.6667, 0.5299], ["N", 0.8333, 0.1667, 0.5299], ["Ga", 0.0, 0.5, 0.4882], ["Ga", 0.1667, 0.8333, 0.4882], ["Ga", 0.0, 0.0, 0.4882], ["Ga", 0.1667, 0.3333, 0.4882], ["Ga", 0.3333, 0.6667, 0.4882], ["Ga", 0.3333, 0.1667, 0.4882], ["Ga", 0.5, 0.5, 0.4882], ["Ga", 0.6667, 0.8333, 0.4882], ["Ga", 0.5, 0.0, 0.4882], ["Ga", 0.6667, 0.3333, 0.4882], ["Ga", 0.8333, 0.6667, 0.4882], ["Ga", 0.8333, 0.1667, 0.4882], ["N", 0.1667, 0.6667, 0.4745], ["N", 0.3333, 1.0, 0.4745], ["N", 0.1667, 0.1667, 0.4745], ["N", 0.3333, 0.5, 0.4745], ["N", 0.5, 0.8333, 0.4745], ["N", 0.5, 0.3333, 0.4745], ["N", 0.6667, 0.6667, 0.4745], ["N", 0.8333, 1.0, 0.4745], ["N", 0.6667, 0.1667, 0.4745], ["N", 0.8333, 0.5, 0.4745], ["N", 0.0, 0.8333, 0.4745], ["N", 1.0, 0.3333, 0.4745], ["Ga", 0.1667, 0.6667, 0.4327], ["Ga", 0.3333, 1.0, 0.4327], ["Ga", 0.1667, 0.1667, 0.4327], ["Ga", 0.3333, 0.5, 0.4327], ["Ga", 0.5, 0.8333, 0.4327], ["Ga", 0.5, 0.3333, 0.4327], ["Ga", 0.6667, 0.6667, 0.4327], ["Ga", 0.8333, 1.0, 0.4327], ["Ga", 0.6667, 0.1667, 0.4327], ["Ga", 0.8333, 0.5, 0.4327], ["Ga", 0.0, 0.8333, 0.4327], ["Ga", 1.0, 0.3333, 0.4327], ["N", 0.0, 0.5, 0.419], ["N", 0.1667, 0.8333, 0.419], ["N", 0.0, 0.0, 0.419], ["N", 0.1667, 0.3333, 0.419], ["N", 0.3333, 0.6667, 0.419], ["N", 0.3333, 0.1667, 0.419], ["N", 0.5, 0.5, 0.419], ["N", 0.6667, 0.8333, 0.419], ["N", 0.5, 0.0, 0.419], ["N", 0.6667, 0.3333, 0.419], ["N", 0.8333, 0.6667, 0.419], ["N", 0.8333, 0.1667, 0.419], ["Ga", 0.0, 0.5, 0.3773], ["Ga", 0.1667, 0.8333, 0.3773], ["Ga", 0.0, 0.0, 0.3773], ["Ga", 0.1667, 0.3333, 0.3773], ["Ga", 0.3333, 0.6667, 0.3773], ["Ga", 0.3333, 0.1667, 0.3773], ["Ga", 0.5, 0.5, 0.3773], ["Ga", 0.6667, 0.8333, 0.3773], ["Ga", 0.5, 0.0, 0.3773], ["Ga", 0.6667, 0.3333, 0.3773], ["Ga", 0.8333, 0.6667, 0.3773], ["Ga", 0.8333, 0.1667, 0.3773], ["N", 0.1667, 0.6667, 0.3636], ["N", 0.3333, 1.0, 0.3636], ["N", 0.1667, 0.1667, 0.3636], ["N", 0.3333, 0.5, 0.3636], ["N", 0.5, 0.8333, 0.3636], ["N", 0.5, 0.3333, 0.3636], ["N", 0.6667, 0.6667, 0.3636], ["N", 0.8333, 1.0, 0.3636], ["N", 0.6667, 0.1667, 0.3636], ["N", 0.8333, 0.5, 0.3636], ["N", 0.0, 0.8333, 0.3636], ["N", 1.0, 0.3333, 0.3636], ["H", 0.3333, 1.0, 0.3418], ["H", 0.1667, 0.1667, 0.3418], ["H", 0.3333, 0.5, 0.3418], ["H", 0.5, 0.8333, 0.3418], ["H", 0.6667, 0.6667, 0.3418], ["H", 0.6667, 0.1667, 0.3418], ["H", 0.8333, 0.5, 0.3418], ["H", 0.0, 0.8333, 0.3418], ["H", 1.0, 0.3333, 0.3418], ["Ga", 0.9934, 0.4994, 0.999], ["Ga", 0.1771, 0.8324, 0.9987], ["Ga", 0.0123, 0.0028, 0.0001], ["Ga", 0.159, 0.3399, 0.0006], ["Ga", 0.3356, 0.6615, 0.0001], ["Ga", 0.3331, 0.1694, 0.9986], ["Ga", 0.5006, 0.4938, 0.9964], ["Ga", 0.6709, 0.8291, 0.9988], ["Ga", 0.4998, 0.0071, 0.013], ["Ga", 0.6675, 0.3341, 0.0012], ["Ga", 0.8406, 0.673, 0.9976], ["Ga", 0.8213, 0.1521, 0.9992], ["N", 0.1675, 0.6612, 0.0131], ["N", 0.3307, 0.0039, 0.0153], ["N", 0.1704, 0.1758, 0.0136], ["N", 0.3367, 0.4979, 0.0135], ["N", 0.5033, 0.8372, 0.0132], ["N", 0.4993, 0.3316, 0.0136], ["N", 0.6664, 0.6624, 0.0122], ["N", 0.8373, 0.9945, 0.0131], ["N", 0.6698, 0.1695, 0.0166], ["N", 0.8327, 0.5049, 0.0136], ["N", 0.0108, 0.8348, 0.0133], ["N", 0.9858, 0.3279, 0.0134], ["Ga", 0.166, 0.6655, 0.0548], ["Ga", 0.3284, 0.0006, 0.0569], ["Ga", 0.1672, 0.1684, 0.055], ["Ga", 0.3345, 0.4987, 0.0549], ["Ga", 0.5007, 0.83, 0.0562], ["Ga", 0.4994, 0.3336, 0.0548], ["Ga", 0.6666, 0.6646, 0.0542], ["Ga", 0.8343, 0.9994, 0.0548], ["Ga", 0.6713, 0.1711, 0.0575], ["Ga", 0.8339, 0.5019, 0.0549], ["Ga", 0.0007, 0.8329, 0.0547], ["Ga", 0.9979, 0.3329, 0.0549], ["N", 0.0, 0.5, 0.0691], ["N", 0.1667, 0.8333, 0.0691], ["N", 0.0, 0.0, 0.0691], ["N", 0.1667, 0.3333, 0.0691], ["N", 0.3333, 0.6667, 0.0691], ["N", 0.3333, 0.1667, 0.0691], ["N", 0.5, 0.5, 0.0691], ["N", 0.6667, 0.8333, 0.0691], ["N", 0.5, 0.0, 0.0691], ["N", 0.6667, 0.3333, 0.0691], ["N", 0.8333, 0.6667, 0.0691], ["N", 0.8333, 0.1667, 0.0691], ["Ga", 0.0, 0.5, 0.1109], ["Ga", 0.1667, 0.8333, 0.1109], ["Ga", 0.0, 0.0, 0.1109], ["Ga", 0.1667, 0.3333, 0.1109], ["Ga", 0.3333, 0.6667, 0.1109], ["Ga", 0.3333, 0.1667, 0.1109], ["Ga", 0.5, 0.5, 0.1109], ["Ga", 0.6667, 0.8333, 0.1109], ["Ga", 0.5, 0.0, 0.1109], ["Ga", 0.6667, 0.3333, 0.1109], ["Ga", 0.8333, 0.6667, 0.1109], ["Ga", 0.8333, 0.1667, 0.1109], ["N", 0.1667, 0.6667, 0.1246], ["N", 0.3333, 1.0, 0.1246], ["N", 0.1667, 0.1667, 0.1246], ["N", 0.3333, 0.5, 0.1246], ["N", 0.5, 0.8333, 0.1246], ["N", 0.5, 0.3333, 0.1246], ["N", 0.6667, 0.6667, 0.1246], ["N", 0.8333, 1.0, 0.1246], ["N", 0.6667, 0.1667, 0.1246], ["N", 0.8333, 0.5, 0.1246], ["N", 0.0, 0.8333, 0.1246], ["N", 1.0, 0.3333, 0.1246], ["Ga", 0.1667, 0.6667, 0.1664], ["Ga", 0.3333, 1.0, 0.1664], ["Ga", 0.1667, 0.1667, 0.1664], ["Ga", 0.3333, 0.5, 0.1664], ["Ga", 0.5, 0.8333, 0.1664], ["Ga", 0.5, 0.3333, 0.1664], ["Ga", 0.6667, 0.6667, 0.1664], ["Ga", 0.8333, 1.0, 0.1664], ["Ga", 0.6667, 0.1667, 0.1664], ["Ga", 0.8333, 0.5, 0.1664], ["Ga", 0.0, 0.8333, 0.1664], ["Ga", 1.0, 0.3333, 0.1664], ["N", 0.0, 0.5, 0.18], ["N", 0.1667, 0.8333, 0.18], ["N", 0.0, 0.0, 0.18], ["N", 0.1667, 0.3333, 0.18], ["N", 0.3333, 0.6667, 0.18], ["N", 0.3333, 0.1667, 0.18], ["N", 0.5, 0.5, 0.18], ["N", 0.6667, 0.8333, 0.18], ["N", 0.5, 0.0, 0.18], ["N", 0.6667, 0.3333, 0.18], ["N", 0.8333, 0.6667, 0.18], ["N", 0.8333, 0.1667, 0.18], ["Ga", 0.0, 0.5, 0.2218], ["Ga", 0.1667, 0.8333, 0.2218], ["Ga", 0.0, 0.0, 0.2218], ["Ga", 0.1667, 0.3333, 0.2218], ["Ga", 0.3333, 0.6667, 0.2218], ["Ga", 0.3333, 0.1667, 0.2218], ["Ga", 0.5, 0.5, 0.2218], ["Ga", 0.6667, 0.8333, 0.2218], ["Ga", 0.5, 0.0, 0.2218], ["Ga", 0.6667, 0.3333, 0.2218], ["Ga", 0.8333, 0.6667, 0.2218], ["Ga", 0.8333, 0.1667, 0.2218], ["N", 0.1667, 0.6667, 0.2355], ["N", 0.3333, 1.0, 0.2355], ["N", 0.1667, 0.1667, 0.2355], ["N", 0.3333, 0.5, 0.2355], ["N", 0.5, 0.8333, 0.2355], ["N", 0.5, 0.3333, 0.2355], ["N", 0.6667, 0.6667, 0.2355], ["N", 0.8333, 1.0, 0.2355], ["N", 0.6667, 0.1667, 0.2355], ["N", 0.8333, 0.5, 0.2355], ["N", 0.0, 0.8333, 0.2355], ["N", 1.0, 0.3333, 0.2355], ["H", 0.3333, 1.0, 0.2573], ["H", 0.1667, 0.1667, 0.2573], ["H", 0.3333, 0.5, 0.2573], ["H", 0.5, 0.8333, 0.2573], ["H", 0.6667, 0.6667, 0.2573], ["H", 0.6667, 0.1667, 0.2573], ["H", 0.8333, 0.5, 0.2573], ["H", 0.0, 0.8333, 0.2573], ["H", 1.0, 0.3333, 0.2573], ["O", 0.4501, 0.4536, 0.6368], ["O", 0.2336, 0.5942, 0.8515], ["Tb", 0.3044, 0.1475, 0.7686], ["O", 0.48, 0.0631, 0.9231], ["Tb", 0.3401, 0.3939, 0.8727], ["O", 0.1344, 0.346, 0.639], ["O", 0.0265, 0.3734, 0.7121], ["Mg", 0.1508, 0.4176, 0.7438], ["O", 0.8485, 0.6943, 0.6344], ["O", 0.8205, 0.8336, 0.7649], ["Tb", 0.8445, 0.3036, 0.9379], ["O", 0.4408, 0.1608, 0.8077], ["O", 0.9399, 0.8597, 0.8451], ["O", 0.3261, 0.6619, 0.6415], ["Tb", 0.5925, 0.0133, 0.8871], ["O", 0.3161, 0.471, 0.6904], ["O", 0.0692, 0.428, 0.7797], ["Tb", 0.0866, 0.7921, 0.7229], ["O", 0.4976, 0.6382, 0.8702], ["Mg", 0.5113, 0.068, 0.831], ["Tb", 0.4552, 0.9215, 0.7203], ["O", 0.036, 0.8907, 0.902], ["O", 0.575, 0.4314, 0.8623], ["Tb", 0.2371, 0.9643, 0.9272], ["Tb", 0.4228, 0.6452, 0.8262], ["O", 0.1448, 0.9269, 0.7625], ["Tb", 0.9669, 0.5313, 0.8009], ["O", 0.87, 0.716, 0.9597], ["O", 0.8764, 0.6054, 0.8712], ["Tb", 0.1262, 0.4972, 0.67], ["O", 0.9737, 0.114, 0.9152], ["O", 0.2578, 0.8502, 0.963], ["O", 0.6664, 0.0996, 0.8038], ["O", 0.238, 0.3112, 0.7553], ["Tb", 0.8731, 0.8742, 0.6609], ["O", 0.9771, 0.5113, 0.9593], ["O", 0.7789, 0.0115, 0.8681], ["Tb", 0.5059, 0.6371, 0.6644], ["O", 0.7321, 0.6972, 0.9092], ["O", 0.0968, 0.757, 0.8133], ["Tb", 0.2746, 0.2865, 0.6604], ["O", 0.6314, 0.1034, 0.6918], ["O", 0.5132, 0.9967, 0.6389], ["O", 0.0046, 0.4279, 0.9059], ["Tb", 0.5203, 0.2913, 0.9314], ["O", 0.7074, 0.6681, 0.6857], ["Mg", 0.0701, 0.4363, 0.8674], ["O", 0.0542, 0.0304, 0.6376], ["O", 0.5201, 0.3606, 0.7638], ["Tb", 0.8252, 0.54, 0.6632], ["O", 0.9219, 0.4061, 0.8407], ["Tb", 0.5018, 0.9098, 0.9532], ["Tb", 0.5245, 0.3831, 0.8175], ["Tb", 0.9965, 0.9121, 0.7982], ["O", 0.1306, 0.3691, 0.963], ["O", 0.908, 0.0737, 0.8056], ["O", 0.3276, 0.1607, 0.9593], ["Tb", 0.1757, 0.568, 0.9348], ["O", 0.7653, 0.3102, 0.7365], ["O", 0.3334, 0.1411, 0.6389], ["Mg", 0.3404, 0.7336, 0.8805], ["O", 0.5004, 0.4674, 0.9571], ["O", 0.6699, 0.3088, 0.9636], ["O", 0.7366, 0.4373, 0.8002], ["Tb", 0.1748, 0.2337, 0.9369], ["O", 0.4585, 0.8058, 0.7948], ["O", 0.3208, 0.9406, 0.6872], ["O", 0.1747, 0.8212, 0.6366], ["O", 0.7511, 0.1, 0.9623], ["Tb", 0.7166, 0.675, 0.8611], ["O", 0.9945, 0.5935, 0.695], ["Tb", 0.5178, 0.636, 0.9274], ["O", 0.6533, 0.1925, 0.8591], ["Tb", 0.8644, 0.9003, 0.9359], ["O", 0.2551, 0.7492, 0.7404], ["O", 0.6352, 0.6435, 0.8129], ["O", 0.1836, 0.7448, 0.9029], ["Tb", 0.0761, 0.7754, 0.8619], ["O", 0.9265, 0.6182, 0.7558], ["Mg", 0.9326, 0.4797, 0.7296], ["O", 0.4122, 0.2693, 0.6945], ["Mg", 0.6428, 0.9656, 0.6654], ["O", 0.3438, 0.4182, 0.8227], ["Mg", 0.3387, 0.8383, 0.654], ["O", 0.6561, 0.8201, 0.9592], ["O", 0.6673, 0.3431, 0.6408], ["Tb", 0.6902, 0.9229, 0.7865], ["O", 0.4335, 0.0423, 0.7564], ["Tb", 0.9955, 0.051, 0.8725], ["O", 0.8144, 0.9999, 0.6878], ["O", 0.0898, 0.2692, 0.8544], ["Mg", 0.7493, 0.3961, 0.8679], ["Tb", 0.1295, 0.2826, 0.8048], ["O", 0.6644, 0.8346, 0.6384], ["O", 0.3044, 0.2135, 0.9015], ["Tb", 0.7157, 0.5974, 0.7705], ["Tb", 0.7134, 0.8162, 0.7208], ["O", 0.5711, 0.6237, 0.7422], ["Tb", 0.2869, 0.8436, 0.7816], ["O", 0.4295, 0.9053, 0.8566], ["O", 0.4836, 0.8135, 0.9126], ["Tb", 0.8288, 0.18, 0.8363], ["O", 0.2949, 0.4728, 0.9119], ["O", 0.9729, 0.4902, 0.6391], ["O", 0.7338, 0.3893, 0.9109], ["O", 0.5259, 0.8055, 0.6929], ["Tb", 0.4258, 0.4191, 0.7266], ["Tb", 0.8202, 0.1669, 0.7153], ["Tb", 0.885, 0.6147, 0.9203], ["O", 0.1738, 0.1151, 0.805], ["O", 0.0335, 0.8991, 0.6912], ["O", 0.6794, 0.9845, 0.7433], ["Tb", 0.6288, 0.2286, 0.772], ["Mg", 0.1764, 0.9618, 0.6605], ["O", 0.3726, 0.6732, 0.9618], ["Tb", 0.5076, 0.1726, 0.6682], ["O", 0.0489, 0.0212, 0.9618]]}, "definitions": "The barrier for holes is the channel's valence edge less the insulator's, and that for electrons is the insulator's conduction edge less the channel's. By our own rule, the glass's valence edge passes over one filled level for every 20 anions, which in oxides usually puts it 0.2 to 0.7 eV under the highest, and with nitrogen can put it further. Its conduction edge passes over up to as many empty levels that are spread over fewer than ten atoms.", "run_times": ["r²SCAN and HSE06 on the channel's crystal in our DFT code (4 atoms): 11 s on 16 vCPUs (Intel Xeon).", "melt, quench and vibrations of the glass with PET-MAD, 6 runs (96 atoms): 1,300 to 1,656 s each on 4 vCPUs (AMD EPYC).", "r²SCAN relaxation of the glass in our DFT code, 6 runs (96 atoms): 92 to 637 s each on 16 vCPUs (AMD EPYC, Intel Xeon).", "levels of the glass in our DFT code, once with HSE06 and twice with dielectric-dependent PBE0, 6 runs (96 atoms): 209 to 349 s each on 16 vCPUs (AMD EPYC, Intel Xeon).", "melt and quench of the insulator on the channel with PET-MAD, 10 runs (285 atoms): 995 to 2,160 s each on 16 vCPUs (AMD EPYC, Intel Xeon).", "r²SCAN relaxation of the stack in our DFT code, 10 runs (375 atoms): 331 to 1,245 s each on 16 vCPUs (AMD EPYC, Intel Xeon)."]}